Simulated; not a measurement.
{"formula": "Sr4BiSbO", "space_group": "Cmcm", "property": "dielectric response", "method": {"name": "r²SCAN perturbation theory for the field, and r²SCAN+rVV10 finite displacements for the vibrations, at 0 K", "program": "dft", "known_error": "In our tests against measurements, in r²SCAN, electronic permittivities of main-group and closed-shell compounds were typically 4% too high (65 crystals)."}, "notes": ["In our tests on crystals that have gaps under 1.5 eV and no Pb or Bi, the electronic permittivity was up to 40% off.", "The indices and the reflectance, at normal incidence, hold well below the gap and above the vibrations, and the polarisability is by Clausius and Mossotti's relation. A single permittivity is a mean over directions, and the single index and the reflectance follow from the mean electronic permittivity. The principal indices are listed lowest first, and the birefringence is their spread.", "Tensors have x along a and y in the plane of a and b, and a Born tensor is that of the atom at its site's listed position, with a row for each direction of the field. An element's sites are numbered in the structure's order.", "The listed frequencies are harmonic, at Γ and transverse, with each degenerate set given once. Stability away from Γ wasn't calculated.", "The remaining notes are on the crystal's structure and ground state.", "Without spin–orbit coupling, the gap in r²SCAN+rVV10 of a compound of Pb, Bi or Po can be far wider than the real one, as it is in PbTe and Bi₂Te₃.", "With spin–orbit coupling a gap in r²SCAN+rVV10 is usually too narrow, so it needn't be nearer the real one than the gap without."], "caution": "Some of these results are doubtful; see the notes after them.", "values": {"static_permittivity": null, "electronic_permittivity": 7.62, "ionic_permittivity": null, "refractive_index": 2.76, "principal_refractive_indices": [2.693, 2.793, 2.795], "birefringence": 0.102, "reflectance_below_the_gap": 0.219, "electronic_polarisability_Å3_per_formula_unit": 35.3, "static_permittivity_tensor": null, "electronic_permittivity_tensor": [[7.8, 0, 0], [0, 7.25, 0], [0, 0, 7.81]], "born_charges_e": [{"site": "Sr1", "mean": 2.36, "tensor": [[2.52, 0, 0], [0, 2.17, 0], [0, 0, 2.41]]}, {"site": "Sr2", "mean": 2.36, "tensor": [[2.36, 0, 0], [0, 2.24, 0], [0, 0, 2.47]]}, {"site": "Sr3", "mean": 2.28, "tensor": [[2.33, -0.07, 0.29], [-0.06, 2.18, 0.04], [0.29, 0.03, 2.33]]}, {"site": "Bi", "mean": -2.93, "tensor": [[-3.0, 0, 0], [0, -2.86, 0], [0, 0, -2.93]]}, {"site": "Sb", "mean": -3.19, "tensor": [[-3.19, 0, 0], [0, -3.14, 0], [0, 0, -3.25]]}, {"site": "O", "mean": -3.16, "tensor": [[-3.35, 0, 0], [0, -2.76, 0], [0, 0, -3.36]]}], "infrared_active_frequencies_cm-1": [29, 62, 74, 74, 76, 77, 88, 88, 97, 100, 104, 124, 124, 127, 160, 160, 171, 218, 221, 298, 298], "permittivity_that_each_adds": null, "other_optical_frequencies_cm-1": [58, 60, 61, 69, 74, 82, 83, 94, 94, 98, 101, 104, 111, 111, 117, 178, 383, 384], "highest_polar_longitudinal_frequency_cm-1": 337}, "structure": {"cell": {"a": 7.036, "b": 17.355, "c": 7.04}, "sites": [["Sr", "4c", 0, 0.079, 0.25], ["Sr", "4c", 0, 0.4147, 0.25], ["Sr", "8d", 0.25, 0.25, 0], ["Bi", "4c", 0, 0.6101, 0.25], ["Sb", "4c", 0, 0.887, 0.25], ["O", "4c", 0, 0.2545, 0.25]], "relaxed_in": "r²SCAN+rVV10", "starting_structure": "a calculated one from the Alexandria database"}, "ground_state": {"method": "r²SCAN+rVV10", "program": "dft", "energy_above_hull_meV_per_atom": 1, "magnetic_order": "none"}, "notes_on_the_results": {"notes": ["The least direct gap is only 1.40 eV in r²SCAN+rVV10, whose gaps are usually too narrow, and spin–orbit coupling is left out, so the electronic permittivity and the figures that follow from it may be far off.", "The static permittivity is too unsure to count as a result. It rests on a polar vibration so soft, at 29 cm⁻¹, that a small error in the forces would change it by more than a fifth. As calculated, the static permittivity would be 17.6 along a, 101 along b and 17.8 along c, with a mean of 45.5. The polar vibrations' mean frequency, weighted by what each adds and taken over inverse squares, is only roughly 33 cm⁻¹.", "The lowest optical vibration's kinetic energy is 59% Sr and 36% O, and the highest one's 100% O.", "The structure's symmetry forbids piezoelectricity."]}, "run_times": {"this_property": ["r²SCAN+rVV10 finite-difference Γ-point phonons with their ground state, 2 runs (14 atoms): 3.3 min (75 k-points) and 5.0 min (200 k-points) on 16 vCPUs.", "r²SCAN DFPT permittivity and Born charges with their ground state (14 atoms, 75 k-points, 315-point k-mesh for the density and further k-points of its own for the field's response): 3.8 min on 16 vCPUs (Intel Xeon).", "Together these used 3.2 vCPU-hours."]}}